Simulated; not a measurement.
{"material": "amorphous Ta₀.₈Ti₀.₂O₂.₄ on Si", "family": "amorphous insulators on silicon, germanium and other cubic channels", "design": {"channel": "Si", "host": "Ta", "guest": "Ti", "share": 0.2, "nitrogen": 0}, "what": "one periodic stack of amorphous Ta₀.₈Ti₀.₂O₂.₄ and Si(001), with two interfaces", "formula": "Ta24Ti6O88Si88", "method": "A stack is periodic, with two abrupt interfaces on Si(001), and has no native oxide, interlayer, hydrogen or fixed charge. The insulator has just enough extra anions to take the electrons of the faces' cut bonds. The insulator was melted and quenched between the faces by the learned potential PET-MAD, with every mass set to 25 u, under restraints that keep the channel whole, its back bonds free of anions, the anions apart and the film unpolarised. Then r²SCAN relaxed it for up to about eight steps at one k-point, with the channel's inner planes held, and lined up the two sides by the potentials at their atoms. The insulator's edges are medians over 6 cells of the glass alone, which PET-MAD quenched and r²SCAN relaxed. They are from PBE0 with 1/ε∞ of exact exchange, in one snapshot of PET-MAD's zero-point and 300 K vibrations. The channel's edges are HSE06's at r²SCAN's lattice, with the valence edge raised as spin–orbit coupling raises r²SCAN's. The code is our DFT code, but for the channel's lattice and spin–orbit shift and the glass's ε∞, which are VASP's.", "check_against_measurements": {"summary": "This method failed its check, against internal photoemission from one group on 12 channels and photoemission from seven groups on silicon. Between channels, a change in the insulator's conduction edge over the channel's valence edge was 0.68 eV off (root mean square), where 0.5 was allowed and predicting no change gives 0.70. A change of insulator was 0.69 eV off for electrons, against 0.64, and 0.87 for holes, against 0.92. Without silica, both were about twice as far off as predicting no change. Against internal photoemission, the conduction edges of insulators other than silica lay 0.5 eV too low on silicon, on average, and 0.5 eV too high on germanium. Barriers for holes were 0.7 eV too high on average, and Al₂O₃'s and HfO₂'s on silicon 0.9 to 2.3 eV too high. Nine of the alloy channels weren't compared, SiGe among them. The channel's gap, which the barrier for electrons subtracts, is unchecked, as are the density, the permittivity and the bonds.", "properties": {}}, "caveats": ["The potential feels no long-range field, and it sets where the ions near the interface end up, and so the interface's dipole. Melting eight pairs again in r²SCAN moved their mean barriers by up to 0.7 eV, and the standard errors leave that out.", "A stack has a gap if r²SCAN gives it over 0.3 eV at its one k-point. The others are averaged in, and the mean is unsound if they are the majority.", "By our own rule, a cell is partly crystallised if its cations' strongest Bragg peak is over half a perfect crystal's. Glassy ones have 0.15 to 0.4 of it, and some lie between.", "The hybrid's gaps of these glasses can miss those of real films by about 2 eV either way. Silica's is 9.9 eV against a measured 8.9 (Afanas'ev and Stesmans, 2000)."], "against_photoemission": "This very pair wasn't compared. In the check's Ta₂O₅ on Si, the barrier for holes is 0.53 eV above one group's measured value. This design may miss by another amount.", "this_stack": {"electron_barrier_ev": 0.34, "hole_barrier_ev": 3.983, "r2scan_gap_at_one_k_point_ev": 0.522}, "mean_of_all_stacks": {"electron_barrier_ev": 0.523, "hole_barrier_ev": 3.8, "percent_with_a_gap": 90.0}, "partly_crystallised": false, "strongest_bragg_peak_of_the_cations": 0.247, "mean_atom_of_the_channel_faces": {"bonds_to_insulator_anions": 2.062, "bonds_to_insulator_cations": 0.0, "bonds_along_the_face": 0.0, "share_with_under_four_bonds": 0.0}, "largest_force_left_ev_angstrom": 0.692, "quench_ps": 13.8, "structure_from_learned_potential": {"lattice_angstrom": [[10.88, 0.0, 0.0], [0.0, 10.88, 0.0], [0.0, 0.0, 30.034]], "sites_fractional": [["Si", 0.9712, 0.9765, 0.4526], ["Si", 0.2743, 0.2606, 0.4516], ["Si", 0.967, 0.4764, 0.4561], ["Si", 0.2726, 0.7638, 0.4547], ["Si", 0.4767, 0.9749, 0.449], ["Si", 0.764, 0.2633, 0.4538], ["Si", 0.4681, 0.4742, 0.4471], ["Si", 0.7583, 0.7782, 0.4493], ["Si", 0.1201, 0.3723, 0.4123], ["Si", 0.3738, 0.1213, 0.4051], ["Si", 0.1223, 0.87, 0.4109], ["Si", 0.3663, 0.6225, 0.4055], ["Si", 0.6221, 0.3696, 0.4078], ["Si", 0.8704, 0.1219, 0.4077], ["Si", 0.6222, 0.879, 0.403], ["Si", 0.8685, 0.6235, 0.4097], ["Si", 0.9995, 0.2485, 0.3639], ["Si", 0.2437, 0.9956, 0.3628], ["Si", 0.999, 0.7461, 0.364], ["Si", 0.2411, 0.4956, 0.3628], ["Si", 0.5002, 0.2466, 0.3615], ["Si", 0.7487, 0.003, 0.3605], ["Si", 0.4975, 0.7459, 0.3615], ["Si", 0.7465, 0.4989, 0.363], ["Si", 0.125, 0.125, 0.317], ["Si", 0.375, 0.375, 0.317], ["Si", 0.125, 0.625, 0.317], ["Si", 0.375, 0.875, 0.317], ["Si", 0.625, 0.125, 0.317], ["Si", 0.875, 0.375, 0.317], ["Si", 0.625, 0.625, 0.317], ["Si", 0.875, 0.875, 0.317], ["Si", 0.0, 0.0, 0.2717], ["Si", 0.25, 0.25, 0.2717], ["Si", 0.0, 0.5, 0.2717], ["Si", 0.25, 0.75, 0.2717], ["Si", 0.5, 0.0, 0.2717], ["Si", 0.75, 0.25, 0.2717], ["Si", 0.5, 0.5, 0.2717], ["Si", 0.75, 0.75, 0.2717], ["Si", 0.125, 0.375, 0.2264], ["Si", 0.375, 0.125, 0.2264], ["Si", 0.125, 0.875, 0.2264], ["Si", 0.375, 0.625, 0.2264], ["Si", 0.625, 0.375, 0.2264], ["Si", 0.875, 0.125, 0.2264], ["Si", 0.625, 0.875, 0.2264], ["Si", 0.875, 0.625, 0.2264], ["Si", 0.0, 0.25, 0.1811], ["Si", 0.25, 0.0, 0.1811], ["Si", 0.0, 0.75, 0.1811], ["Si", 0.25, 0.5, 0.1811], ["Si", 0.5, 0.25, 0.1811], ["Si", 0.75, 0.0, 0.1811], ["Si", 0.5, 0.75, 0.1811], ["Si", 0.75, 0.5, 0.1811], ["Si", 0.125, 0.125, 0.1358], ["Si", 0.375, 0.375, 0.1358], ["Si", 0.125, 0.625, 0.1358], ["Si", 0.375, 0.875, 0.1358], ["Si", 0.625, 0.125, 0.1358], ["Si", 0.875, 0.375, 0.1358], ["Si", 0.625, 0.625, 0.1358], ["Si", 0.875, 0.875, 0.1358], ["Si", 1.0, 0.0031, 0.0887], ["Si", 0.2497, 0.2514, 0.0895], ["Si", 0.9956, 0.5077, 0.0909], ["Si", 0.254, 0.7482, 0.0895], ["Si", 0.4953, 0.0027, 0.0909], ["Si", 0.7521, 0.2524, 0.0904], ["Si", 0.4998, 0.502, 0.0886], ["Si", 0.7514, 0.7498, 0.0901], ["Si", 0.1329, 0.3919, 0.0478], ["Si", 0.3693, 0.1232, 0.0431], ["Si", 0.128, 0.875, 0.0453], ["Si", 0.3828, 0.6296, 0.0404], ["Si", 0.6328, 0.3823, 0.0448], ["Si", 0.881, 0.1363, 0.0426], ["Si", 0.6274, 0.8814, 0.0476], ["Si", 0.8674, 0.6232, 0.0433], ["Si", 0.9944, 0.2923, 0.0028], ["Si", 0.2735, 0.9693, 0.9965], ["Si", 0.0131, 0.7374, 0.0014], ["Si", 0.2265, 0.5344, 0.9969], ["Si", 0.5199, 0.2328, 0.0045], ["Si", 0.7252, 0.0298, 0.0035], ["Si", 0.4975, 0.7773, 0.9976], ["Si", 0.7637, 0.4644, 0.9841], ["O", 0.5048, 0.0155, 0.7433], ["Ta", 0.5505, 0.3567, 0.9099], ["O", 0.4087, 0.1673, 0.7978], ["O", 0.9024, 0.4067, 0.5825], ["O", 0.3731, 0.3682, 0.4646], ["O", 0.0476, 0.3192, 0.6456], ["O", 0.4117, 0.3342, 0.869], ["O", 0.7704, 0.9617, 0.9584], ["O", 0.8109, 0.1726, 0.6159], ["O", 0.6179, 0.9288, 0.6658], ["O", 0.2054, 0.0193, 0.7762], ["O", 0.2251, 0.7216, 0.9026], ["Ti", 0.5547, 0.2016, 0.7523], ["Ta", 0.1875, 0.5523, 0.8911], ["O", 0.7724, 0.0257, 0.8569], ["O", 0.1593, 0.3587, 0.8785], ["O", 0.4237, 0.7622, 0.6533], ["O", 0.7574, 0.5911, 0.954], ["Ta", 0.0399, 0.2197, 0.8986], ["Ta", 0.251, 0.5081, 0.7682], ["O", 0.824, 0.0316, 0.6904], ["Ta", 0.1868, 0.77, 0.5624], ["O", 0.4408, 0.5203, 0.6694], ["O", 0.6895, 0.1687, 0.786], ["O", 0.9565, 0.0829, 0.9216], ["O", 0.6503, 0.2499, 0.8739], ["Ta", 0.8784, 0.9197, 0.7308], ["Ti", 0.279, 0.272, 0.8428], ["Ta", 0.5923, 0.6391, 0.5351], ["O", 0.5265, 0.027, 0.4969], ["O", 0.8973, 0.321, 0.8869], ["O", 0.5355, 0.5208, 0.58], ["Ta", 0.6875, 0.8778, 0.835], ["O", 0.2995, 0.927, 0.8473], ["O", 0.349, 0.8504, 0.7511], ["O", 0.1754, 0.6565, 0.7434], ["O", 0.754, 0.9724, 0.5439], ["O", 0.0774, 0.2584, 0.9587], ["O", 0.0299, 0.7134, 0.5607], ["Ti", 0.1069, 0.287, 0.7006], ["O", 0.5529, 0.7154, 0.7243], ["O", 0.7727, 0.5606, 0.8654], ["O", 0.4982, 0.7456, 0.5693], ["O", 0.8691, 0.8708, 0.4647], ["Ta", 0.7823, 0.1968, 0.839], ["O", 0.2404, 0.5587, 0.8313], ["O", 0.0506, 0.918, 0.8749], ["O", 0.2331, 0.3423, 0.7929], ["O", 0.5364, 0.9595, 0.8289], ["O", 0.1678, 0.138, 0.6845], ["Ta", 0.9193, 0.568, 0.5631], ["Ta", 0.8241, 0.6121, 0.6785], ["O", 0.9928, 0.5306, 0.5057], ["Ta", 0.075, 0.0146, 0.8204], ["O", 0.7388, 0.5213, 0.7383], ["O", 0.8143, 0.36, 0.8094], ["Ta", 0.6831, 0.0872, 0.6504], ["Ta", 0.6611, 0.6623, 0.9061], ["O", 0.8976, 0.3968, 0.9852], ["O", 0.1167, 0.6349, 0.9863], ["O", 0.9506, 0.5134, 0.703], ["O", 0.8648, 0.3689, 0.4647], ["Ti", 0.8912, 0.9213, 0.9208], ["O", 0.6636, 0.5697, 0.6622], ["Ta", 0.9635, 0.2436, 0.5993], ["Ta", 0.2247, 0.0293, 0.6368], ["O", 0.2232, 0.9866, 0.9454], ["Ta", 0.8898, 0.4354, 0.7571], ["Ta", 0.4316, 0.6211, 0.616], ["O", 0.5164, 0.5443, 0.4915], ["Ta", 0.1696, 0.826, 0.7502], ["O", 0.5841, 0.1058, 0.5976], ["O", 0.6001, 0.7325, 0.8493], ["O", 0.3799, 0.8671, 0.4619], ["O", 0.2045, 0.4159, 0.7153], ["O", 0.3612, 0.9816, 0.6708], ["O", 0.1892, 0.8657, 0.6181], ["O", 0.9746, 0.8148, 0.9562], ["O", 0.3867, 0.8739, 0.9867], ["O", 0.8294, 0.7672, 0.703], ["O", 0.2393, 0.7089, 0.5035], ["Ta", 0.555, 0.5375, 0.7171], ["O", 0.0191, 0.5596, 0.8905], ["O", 0.9528, 0.0184, 0.7749], ["O", 0.9823, 0.5194, 0.7986], ["O", 0.0205, 0.0469, 0.4962], ["O", 0.6876, 0.3745, 0.9489], ["O", 0.6186, 0.1273, 0.988], ["O", 0.5613, 0.7463, 0.9493], ["O", 0.7607, 0.6024, 0.5491], ["O", 0.7138, 0.2131, 0.5022], ["O", 0.7583, 0.8708, 0.7782], ["Ti", 0.2099, 0.886, 0.8963], ["O", 0.19, 0.9268, 0.5348], ["O", 0.0481, 0.8796, 0.7102], ["O", 0.2434, 0.1822, 0.4963], ["O", 0.2835, 0.1061, 0.5862], ["O", 0.5496, 0.363, 0.7424], ["O", 0.4602, 0.2892, 0.958], ["O", 0.9004, 0.6299, 0.6242], ["O", 0.411, 0.5441, 0.7591], ["O", 0.08, 0.8299, 0.8011], ["O", 0.6104, 0.1852, 0.6912], ["Ta", 0.4821, 0.8662, 0.6985], ["O", 0.5454, 0.5285, 0.9021], ["O", 0.966, 0.1572, 0.8369], ["Ti", 0.9016, 0.4766, 0.8557], ["Ta", 0.3919, 0.9953, 0.7948], ["O", 0.9705, 0.2899, 0.7385], ["O", 0.2637, 0.4947, 0.9457], ["O", 0.7833, 0.8093, 0.8879], ["O", 0.1769, 0.1331, 0.8613], ["Ta", 0.6435, 0.0849, 0.5379], ["O", 0.2759, 0.6299, 0.591], ["Ta", 0.1447, 0.099, 0.5388], ["O", 0.0581, 0.085, 0.6016], ["O", 0.043, 0.2481, 0.5437], ["O", 0.6681, 0.7431, 0.4904]]}, "structure_after_r2scan": {"lattice_angstrom": [[10.88, 0.0, 0.0], [0.0, 10.88, 0.0], [0.0, 0.0, 30.034]], "sites_fractional": [["Si", 0.9781, 0.974, 0.4527], ["Si", 0.2817, 0.2555, 0.4535], ["Si", 0.974, 0.4703, 0.4544], ["Si", 0.275, 0.7618, 0.4542], ["Si", 0.4813, 0.9694, 0.4503], ["Si", 0.7652, 0.2656, 0.4538], ["Si", 0.4685, 0.4739, 0.4491], ["Si", 0.7681, 0.7756, 0.4508], ["Si", 0.1257, 0.3658, 0.4127], ["Si", 0.3799, 0.1181, 0.4064], ["Si", 0.1264, 0.8691, 0.4104], ["Si", 0.3683, 0.6198, 0.406], ["Si", 0.6231, 0.3719, 0.4089], ["Si", 0.8716, 0.1204, 0.4095], ["Si", 0.627, 0.8737, 0.405], ["Si", 0.8738, 0.6209, 0.4103], ["Si", 0.9996, 0.2467, 0.364], ["Si", 0.2465, 0.9969, 0.3628], ["Si", 1.0, 0.7465, 0.3637], ["Si", 0.2423, 0.4941, 0.3627], ["Si", 0.5015, 0.2478, 0.3619], ["Si", 0.749, 0.0017, 0.3613], ["Si", 0.4986, 0.7456, 0.3619], ["Si", 0.7478, 0.4998, 0.3632], ["Si", 0.125, 0.125, 0.317], ["Si", 0.375, 0.375, 0.317], ["Si", 0.125, 0.625, 0.317], ["Si", 0.375, 0.875, 0.317], ["Si", 0.625, 0.125, 0.317], ["Si", 0.875, 0.375, 0.317], ["Si", 0.625, 0.625, 0.317], ["Si", 0.875, 0.875, 0.317], ["Si", 0.0, 0.0, 0.2717], ["Si", 0.25, 0.25, 0.2717], ["Si", 0.0, 0.5, 0.2717], ["Si", 0.25, 0.75, 0.2717], ["Si", 0.5, 0.0, 0.2717], ["Si", 0.75, 0.25, 0.2717], ["Si", 0.5, 0.5, 0.2717], ["Si", 0.75, 0.75, 0.2717], ["Si", 0.125, 0.375, 0.2264], ["Si", 0.375, 0.125, 0.2264], ["Si", 0.125, 0.875, 0.2264], ["Si", 0.375, 0.625, 0.2264], ["Si", 0.625, 0.375, 0.2264], ["Si", 0.875, 0.125, 0.2264], ["Si", 0.625, 0.875, 0.2264], ["Si", 0.875, 0.625, 0.2264], ["Si", 0.0, 0.25, 0.1811], ["Si", 0.25, 0.0, 0.1811], ["Si", 0.0, 0.75, 0.1811], ["Si", 0.25, 0.5, 0.1811], ["Si", 0.5, 0.25, 0.1811], ["Si", 0.75, 0.0, 0.1811], ["Si", 0.5, 0.75, 0.1811], ["Si", 0.75, 0.5, 0.1811], ["Si", 0.125, 0.125, 0.1358], ["Si", 0.375, 0.375, 0.1358], ["Si", 0.125, 0.625, 0.1358], ["Si", 0.375, 0.875, 0.1358], ["Si", 0.625, 0.125, 0.1358], ["Si", 0.875, 0.375, 0.1358], ["Si", 0.625, 0.625, 0.1358], ["Si", 0.875, 0.875, 0.1358], ["Si", 0.0004, 0.0029, 0.0891], ["Si", 0.2501, 0.2507, 0.0898], ["Si", 0.9959, 0.5079, 0.0905], ["Si", 0.2547, 0.7477, 0.0897], ["Si", 0.4957, 0.0017, 0.0908], ["Si", 0.7519, 0.2522, 0.0903], ["Si", 0.5004, 0.5007, 0.0888], ["Si", 0.7522, 0.7488, 0.09], ["Si", 0.133, 0.3896, 0.0475], ["Si", 0.3685, 0.1225, 0.0429], ["Si", 0.1288, 0.8753, 0.0458], ["Si", 0.3832, 0.6284, 0.0402], ["Si", 0.6313, 0.3808, 0.0445], ["Si", 0.8827, 0.1359, 0.0427], ["Si", 0.6286, 0.8802, 0.0475], ["Si", 0.8663, 0.6232, 0.0416], ["Si", 0.9937, 0.2921, 0.0023], ["Si", 0.2733, 0.9676, 0.9977], ["Si", 0.0156, 0.7394, 0.002], ["Si", 0.2252, 0.5336, 0.9977], ["Si", 0.521, 0.2303, 0.0053], ["Si", 0.7271, 0.0298, 0.0044], ["Si", 0.497, 0.7782, 0.9982], ["Si", 0.7675, 0.4733, 0.9885], ["O", 0.4949, 0.022, 0.7447], ["Ta", 0.5565, 0.3568, 0.912], ["O", 0.4141, 0.1666, 0.8034], ["O", 0.9244, 0.3934, 0.5852], ["O", 0.3765, 0.3658, 0.4682], ["O", 0.0599, 0.3077, 0.6487], ["O", 0.4133, 0.3399, 0.8701], ["O", 0.7758, 0.9639, 0.9587], ["O", 0.8125, 0.1783, 0.6235], ["O", 0.5994, 0.9372, 0.6704], ["O", 0.2187, 0.0207, 0.7784], ["O", 0.2199, 0.7206, 0.904], ["Ti", 0.5498, 0.1997, 0.7553], ["Ta", 0.1843, 0.5501, 0.8917], ["O", 0.7822, 0.0243, 0.857], ["O", 0.1613, 0.3597, 0.877], ["O", 0.4383, 0.7582, 0.6571], ["O", 0.7613, 0.592, 0.952], ["Ta", 0.0452, 0.2205, 0.8969], ["Ta", 0.2501, 0.523, 0.7686], ["O", 0.8181, 0.0164, 0.6906], ["Ta", 0.2074, 0.7477, 0.5648], ["O", 0.4447, 0.5084, 0.6737], ["O", 0.6872, 0.1662, 0.7871], ["O", 0.9657, 0.0797, 0.9196], ["O", 0.6555, 0.2493, 0.875], ["Ta", 0.8985, 0.9178, 0.7297], ["Ti", 0.2885, 0.2743, 0.8413], ["Ta", 0.6177, 0.6216, 0.5351], ["O", 0.5323, 0.0206, 0.4986], ["O", 0.8982, 0.3187, 0.8846], ["O", 0.5542, 0.5022, 0.5807], ["Ta", 0.7039, 0.8712, 0.8341], ["O", 0.313, 0.9264, 0.854], ["O", 0.3672, 0.8399, 0.765], ["O", 0.1911, 0.6765, 0.7401], ["O", 0.7688, 0.9891, 0.5447], ["O", 0.075, 0.2596, 0.9573], ["O", 0.0593, 0.6693, 0.5709], ["Ti", 0.1231, 0.2888, 0.7038], ["O", 0.5578, 0.7171, 0.7316], ["O", 0.7722, 0.5544, 0.8641], ["O", 0.566, 0.7305, 0.58], ["O", 0.8781, 0.8685, 0.4671], ["Ta", 0.7846, 0.196, 0.839], ["O", 0.2321, 0.5673, 0.8312], ["O", 0.0538, 0.9151, 0.8687], ["O", 0.2433, 0.3526, 0.7923], ["O", 0.5541, 0.959, 0.8297], ["O", 0.188, 0.1413, 0.6904], ["Ta", 0.9318, 0.5458, 0.5606], ["Ta", 0.818, 0.6137, 0.6743], ["O", 0.011, 0.5213, 0.5042], ["Ta", 0.0739, 0.018, 0.8164], ["O", 0.7354, 0.5166, 0.7344], ["O", 0.8176, 0.3566, 0.8061], ["Ta", 0.6782, 0.0871, 0.6534], ["Ta", 0.6615, 0.6618, 0.9069], ["O", 0.8963, 0.3942, 0.9848], ["O", 0.115, 0.633, 0.9867], ["O", 0.9366, 0.5015, 0.6952], ["O", 0.8705, 0.3661, 0.4662], ["Ti", 0.8948, 0.9231, 0.9209], ["O", 0.6455, 0.5948, 0.6632], ["Ta", 0.971, 0.2272, 0.6056], ["Ta", 0.1943, 0.0049, 0.6445], ["O", 0.2181, 0.985, 0.9465], ["Ta", 0.8913, 0.4332, 0.7539], ["Ta", 0.477, 0.6128, 0.6204], ["O", 0.5124, 0.5505, 0.4933], ["Ta", 0.1923, 0.8485, 0.7422], ["O", 0.5894, 0.1082, 0.5987], ["O", 0.6117, 0.7299, 0.8475], ["O", 0.3819, 0.8644, 0.4645], ["O", 0.2053, 0.4309, 0.7161], ["O", 0.307, 0.9291, 0.6916], ["O", 0.1937, 0.8435, 0.6197], ["O", 0.9823, 0.8175, 0.9555], ["O", 0.3868, 0.8741, 0.9857], ["O", 0.8591, 0.7591, 0.7019], ["O", 0.2391, 0.7025, 0.5026], ["Ta", 0.5525, 0.5357, 0.7216], ["O", 0.0163, 0.5567, 0.89], ["O", 0.9587, 0.0413, 0.7687], ["O", 0.9794, 0.5244, 0.7943], ["O", 0.0362, 0.0355, 0.4976], ["O", 0.6871, 0.3823, 0.9508], ["O", 0.6209, 0.1265, 0.988], ["O", 0.5621, 0.7471, 0.9496], ["O", 0.7761, 0.5503, 0.5355], ["O", 0.7088, 0.221, 0.5024], ["O", 0.7843, 0.8646, 0.7787], ["Ti", 0.2062, 0.8843, 0.8977], ["O", 0.2043, 0.9122, 0.5393], ["O", 0.0659, 0.9081, 0.7007], ["O", 0.2571, 0.1723, 0.4993], ["O", 0.2722, 0.0803, 0.5974], ["O", 0.545, 0.3633, 0.7468], ["O", 0.4622, 0.2865, 0.9583], ["O", 0.8625, 0.627, 0.6157], ["O", 0.4134, 0.5512, 0.7635], ["O", 0.0686, 0.8467, 0.7867], ["O", 0.6097, 0.1888, 0.6938], ["Ta", 0.4778, 0.8564, 0.7054], ["O", 0.5471, 0.5296, 0.9032], ["O", 0.9688, 0.1588, 0.8359], ["Ti", 0.9018, 0.4749, 0.8532], ["Ta", 0.4021, 0.9901, 0.8018], ["O", 0.9835, 0.2922, 0.7391], ["O", 0.2612, 0.493, 0.9461], ["O", 0.7898, 0.8069, 0.8884], ["O", 0.1788, 0.1344, 0.8591], ["Ta", 0.6472, 0.0894, 0.5382], ["O", 0.3262, 0.6356, 0.5892], ["Ta", 0.1604, 0.0817, 0.5394], ["O", 0.0448, 0.061, 0.6125], ["O", 0.0569, 0.2238, 0.5511], ["O", 0.6853, 0.7401, 0.4943]]}, "definitions": "The barrier for holes is the channel's valence edge less the insulator's, and that for electrons is the insulator's conduction edge less the channel's. By our own rule, the glass's valence edge passes over one filled level for every 20 anions, which in oxides usually puts it 0.2 to 0.7 eV under the highest, and with nitrogen can put it further. Its conduction edge passes over up to as many empty levels that are spread over fewer than ten atoms.", "run_times": ["r²SCAN and HSE06 on the channel's crystal in our DFT code (8 atoms): 26 s on 16 vCPUs (Intel Xeon).", "melt, quench and vibrations of the glass with PET-MAD, 6 runs (102 atoms): 1,696 to 1,771 s each on 4 vCPUs (AMD EPYC).", "r²SCAN relaxation of the glass in our DFT code, 6 runs (102 atoms): 335 to 1,285 s each on 16 vCPUs (AMD EPYC, Intel Xeon).", "levels of the glass in our DFT code, once with HSE06 and twice with dielectric-dependent PBE0, 6 runs (102 atoms): 290 to 463 s each on 16 vCPUs (AMD EPYC, Intel Xeon).", "melt and quench of the insulator on the channel with PET-MAD, 10 runs (206 atoms): 514 to 910 s each on 16 vCPUs (AMD EPYC, Intel Xeon).", "r²SCAN relaxation of the stack in our DFT code, 10 runs (206 atoms): 145 to 740 s each on 16 vCPUs (AMD EPYC, Intel Xeon)."]}